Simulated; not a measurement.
{"formula": "Y0.238La0.762OF", "space_group": "P4/nmm", "property": "random alloy", "of": {"alloy": "Y1-xLaxOF", "x": 0.762}, "method": {"name": "r²SCAN on a special quasirandom cell of 126 atoms, at 0 K and without the entropy of mixing; the gap is HSE06's without spin–orbit coupling, self-consistent on one k-point, plus what a dense mesh adds in the end members, and with degenerate band edges averaged", "program": "The DFT code, and icet 4.0 for the arrangement", "known_error": "In our tests on 19 crystals other than halides to which it gave over 6 eV, HSE06 missed the measured gap, mostly an edge of absorption, by 0.65 eV on average, and was usually too narrow; in 15 alloys, mostly of tetrahedral semiconductors, its bowing was 0.2 eV off on average."}, "notes": ["A point with no name holds a band edge of an end member, and in the alloy may lie on a valley's slope.", "The distances are means over each shared site's 8 nearest atoms.", "Coordinates of k are in the reciprocal axes of the conventional cell."], "values": {"band_gap_eV": 6.3, "band_gap_with_spin_orbit_eV": 6.3, "gap_type": "indirect", "valence_top_at": "near k = (0.24, 0.24, 0.48)", "conduction_bottom_at": "M", "least_direct_gap_eV": 6.52, "gaps_to_the_conduction_edge_at_other_points_eV": {"near k = (0.37, 0.37, 0)": 6.43, "near k = (0.35, 0.35, 0.5)": 6.45, "near k = (0.43, 0.43, 0.5)": 6.48, "Γ": 6.56, "near k = (0, 0, 0.17)": 6.6, "near k = (0.42, 0, 0)": 6.66}, "bowing_at_this_x_eV": 1.01, "end_members_gaps_in_this_structure_eV": {"YOF": 6.64, "LaOF": 6.37}, "mixing_energy_meV_per_atom": 15.7, "interaction_parameter_eV_per_shared_site": 0.259, "formation_energy_eV_per_atom": -4.151, "density_g_per_cm3": 5.8, "volume_Å3_per_atom": 15.47, "volume_above_vegards_law_percent": 0.2, "mean_nearest_neighbour_distances_Å": {"Y–O": 2.27, "Y–F": 2.55, "La–O": 2.38, "La–F": 2.61}}, "structure": {"origin_choice": 2, "cell": {"a": 4.022, "c": 5.74}, "sites": [[{"Y": 0.238, "La": 0.762}, "2c", 0.25, 0.25, 0.2144], ["O", "2a", 0.75, 0.25, 0], ["F", "2b", 0.75, 0.25, 0.5]], "relaxed_in": "r²SCAN", "starting_structure": "one between the relaxed YOF and LaOF, both begun in the structure of YOF, which is a calculated one from the Materials Project"}, "ground_state": {"method": "r²SCAN", "program": "dft", "energy_above_hull_meV_per_atom": 20}, "notes_on_the_results": {"notes": ["The bowing is of the gap from near k = (0.24, 0.24, 0.48) to M, which is 6.82 eV in YOF and 6.37 in LaOF.", "Among measured and predicted phases the hull is of LaOF (P4/nmm) and YOF (R-3m), and lies 4 meV per atom below the end members in this structure, from which the mixing energy is taken.", "The structure is the supercell's average, in YOF's symmetry, and the atoms lie up to 0.18 Å from its sites. A learned potential took the relaxation's first steps, and DFT finished it.", "The formation energy is relative to double hcp La, hcp Y (ferromagnetic in r²SCAN, unlike the real metal; the moments lower that metal by about 40 meV per Y atom), O₂ molecules and F₂ molecules."]}, "run_times": {"this_property": ["r²SCAN single point, 2 runs (6 atoms): 3 s (490 k-points) and 4 s (108 k-points, spin-polarised) on 4 vCPUs (AMD EPYC 9R45).", "r²SCAN relaxation (6 atoms, 108 k-points, 6 steps): 5 s on 4 vCPUs (Intel Xeon 6975P-C).", "r²SCAN single point with band energies, 2 runs (6 atoms, 108 k-points): 3 s (bands at 89 k-points) and 3 s (bands at 21 k-points) on 4 vCPUs (AMD EPYC 9R45).", "The learned potential PET-MAD, first guess at the structure, which DFT may not use (6 atoms): 18 s on 4 vCPUs (AMD EPYC).", "r²SCAN single point, 4 runs (6 atoms): from 8 s (392 k-points) to 12 s (96 k-points, spin-polarised) on 4 vCPUs (Intel Xeon), summing to 39 s.", "r²SCAN relaxation (6 atoms, 96 k-points, 5 steps): 7 s on 4 vCPUs (Intel Xeon).", "r²SCAN relaxation (126 atoms, 2×2×2 k-mesh, 6 steps): 6.8 min on 16 vCPUs (Intel Xeon).", "r²SCAN single point with band energies, 5 runs (6 atoms): from 6 s (96 k-points, bands at 80 k-points) to 8 s (96 k-points, bands at 22 k-points) on 4 vCPUs (Intel Xeon), summing to 34 s.", "r²SCAN single point with band energies (126 atoms, 1 k-point, bands at 15 k-points): 4.6 min on 16 vCPUs (Intel Xeon).", "The learned potential PET-MAD, relaxations of the shaken end members, with the choice of their supercell (126 atoms): 57 s on 4 vCPUs (AMD EPYC).", "HSE06 single point with band energies, 4 runs (6 atoms, bands at 8 k-points): from 9 s (64 k-points) to 24 s (21 k-points) on 16 vCPUs (Intel Xeon), summing to 57 s.", "icet and the learned potential PET-MAD, search for a special quasirandom structure, and its relaxation to start DFT from (126 atoms): 56 s on 4 vCPUs (AMD EPYC).", "r²SCAN+SOC single point with band energies, 2 runs (6 atoms, 21 k-points, bands at 8 k-points): 11 to 13 s each on 4 vCPUs (Intel Xeon).", "HSE06 single point with unfolded bands (126 atoms, 1 k-point, bands at 8 k-points): 2.8 h on 16 vCPUs (Intel Xeon).", "Together these used 48 vCPU-hours.", "Its runs, timed or not, include those on its pure end members."]}}